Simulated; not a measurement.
{"formula": "TaI2Cl2", "space_group": "Immm", "property": "point defect", "of": {"defect": "interstitial H"}, "method": {"name": "DD-RSH-CAM supercell at one k-point, with the atoms held where r²SCAN+rVV10 left them after a search in PBEsol, and corrected for its size", "program": "VASP 6.6.1, with our DFT code for the band gap and the permittivities, and pydefect 0.10.1 for the correction"}, "notes": ["Charges from +1 to −1 were calculated, in a supercell of 50 atoms whose images lie 11.1 Å apart. There, at one mean-value k-point, away from Γ, VASP relaxed 14 defect structures with PBEsol, and then, with r²SCAN+rVV10, the best at each charge that the defect held. A relaxation stops, often at its first step in the second functional, once it is predicted to gain under 4 meV more in the first or 8 meV in the second, and that gain is counted. One that runs out of steps may have up to 50 meV left. The size correction (after Kumagai and Oba) uses a static permittivity of 5.5 to 11.0 by axis.", "Only its likeliest places were calculated, so a lower one may have been missed. Only the nearest neighbours are listed, so longer bonds may be left out.", "The remaining notes are on the crystal's structure and ground state.", "The gap of a halide in r²SCAN+rVV10 is typically 25 to 35% too narrow, by our tests."], "caution": "Some of these results are doubtful; see the notes after them.", "structure": {"cell": {"a": 7.503, "b": 8.182, "c": 9.816}, "sites": [["Ta", "4e", 0.208, 0, 0], ["I", "4i", 0, 0, 0.231], ["I", "4j", 0.5, 0, 0.1936], ["Cl", "8n", 0.23, 0.2826, 0]], "relaxed_in": "r²SCAN+rVV10", "starting_structure": "a calculated one from the Materials Project"}, "values": {"host_band_gap_eV": 2.63, "stable_charges": [1, 0], "transition_levels": [{"charges": "+1/0", "above_valence_band_eV": 1.49, "below_conduction_band_eV": 1.13}]}, "ground_state": {"method": "r²SCAN+rVV10", "program": "our DFT code", "energy_above_hull_meV_per_atom": 0, "magnetic_order": "none"}, "notes_on_the_results": {"notes": ["VASP then ran DD-RSH-CAM on three of the defect's structures and on the perfect cell, with the atoms held. Those are the states that were stable in r²SCAN or might become so, and the hybrid hasn't tested any other charge. The valence-band top is the perfect cell's highest level, moved by r²SCAN's step from its k-point to the true top, and the gap of 2.6 eV is DD-RSH-CAM's by our DFT code. These values leave out spin–orbit coupling, which narrows the ground state's gap by 0.06 eV. DD-RSH-CAM's share of exact exchange falls from 100% at short range to 19% at long range, which is the inverse of the crystal's electronic permittivity, and is half way between at 0.4 Å. Where a band edge is made of d levels whose shell isn't full, DD-RSH-CAM's gap can be far too wide: by 1 to 3 eV in the monoxides from MnO to NiO (Liu et al., 2020, J. Phys.: Condens. Matter 32, 015502). In our tests it is 0.7 eV too wide in TiO₂, whose shell is empty, and in LiCoO₂, whose cobalt has no moment, it is 6.5 eV where HSE06 gives 4.2.", "As the Fermi level rises through the gap, the defect's charge goes from +1 to 0. (+1/0) lies 1.49 eV above the valence-band top and 1.13 eV below the conduction-band bottom. No negative state was found to be stable in the gap (though the crossing (0/−1) lies only 0.07 eV inside the conduction band).", "Counting from the valence-band top, the study from r²SCAN+rVV10's energies, in HSE06's gap of 2.0 eV, has (+1/0) at 1.14 eV. That puts (+1/0) 0.86 eV below HSE06's conduction-band bottom.", "At a charge of +1, it has 2 Cl at 1.51 to 1.60 Å. At a charge of 0, with one unpaired electron and 86% of the atoms' spin on two Ta, it has 2 Cl at 1.55 Å.", "At a charge of −1, DD-RSH-CAM leaves a force of 0.9 eV/Å, net of any in the perfect cell, on an atom of a localised state that misses being stable by 0.07 eV, so that state might gain up to some tenths of an eV by relaxing."], "on_the_method": {"known_error": "This sort of defect wasn't checked systematically, but donors' levels deeper than 0.1 eV were 0.4 eV from measured ones on average, and anion vacancies' 0.2 eV."}}, "run_times": {"this_property": ["Our DFT code, r²SCAN DFPT permittivity and Born charges with their ground state (10 atoms, 96 k-points, further k-points of its own for the field's response): 16 s on 16 vCPUs (Intel Xeon).", "Our DFT code, RPA@r²SCAN dielectric matrix at one q-point with its ground state (10 atoms, 2 k-points, 1,257 empty bands, 150 eV screening cutoff): 25 s on 16 vCPUs (Intel Xeon).", "Our DFT code, DD-RSH-CAM single point (10 atoms, 4×4×4 k-mesh): 71 s on 16 vCPUs (Intel Xeon).", "Our DFT code, DD-RSH-CAM's screened stand-in single point with band energies (10 atoms, 4×4×4 k-mesh, bands at 2 k-points): 3.2 min on 16 vCPUs (Intel Xeon).", "Our DFT code, r²SCAN single point, 2 runs (10 atoms): 8 s (3×3×3 k-mesh) and 13 s (5×5×5 k-mesh) on 4 vCPUs (AMD EPYC).", "Our DFT code, r²SCAN single point with band energies, 2 runs (10 atoms, 3×3×3 k-mesh): 11 s (bands at 24 k-points) and 18 s (bands at 55 k-points) on 4 vCPUs (AMD EPYC).", "Our DFT code, HSE06 single point with band energies (10 atoms, 4×4×4 k-mesh, bands at 2 k-points): 2.2 min on 16 vCPUs (Intel Xeon).", "Our DFT code, r²SCAN single point with band energies (10 atoms, 4×4×4 k-mesh, bands at 4 k-points): 17 s on 4 vCPUs (Intel Xeon).", "Our DFT code, r²SCAN DFPT Γ-point phonons, permittivity and Born charges with their ground state (10 atoms, 96 k-points, further k-points of its own for the field's response): 70 s on 16 vCPUs (Intel Xeon).", "pydefect, finite-size charge corrections, 16 runs: 2 to 3 s each on 4 vCPUs (AMD EPYC), summing to 39 s.", "Its runs, timed or not, include those on the perfect crystal, and the semilocal search for the defect's structures."]}}